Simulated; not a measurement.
{"formula": "Rb2As3", "space_group": "Fmmm", "property": "Bader charges", "method": {"name": "r²SCAN+rVV10, with Bader's analysis of the density", "program": "our DFT code", "known_error": "In our tests on over 100 crystals, our DFT code's and VASP's mean charges of an element differed by 0.01 e in the median, and by about 0.3 e at most, in perchlorates, where our DFT code's match a calculation with all the electrons."}, "notes": ["A Bader charge is not an oxidation state: in a salt it's usually smaller, and in an alloy it also counts how the atoms share the space.", "Our own script averages the atoms' charges, and gives any maximum of the density on a bond between two like atoms of a non-metal or metalloid to those atoms."], "caution": "The crystal's structure or ground state is in some doubt; see the notes after the results.", "values": {"mean_charges_e": {"Rb": 0.77, "As": -0.51}, "mean_basin_volumes_Å3": {"Rb": 30.1, "As": 37.1}}, "structure": {"cell": {"a": 9.049, "b": 10.098, "c": 15.087}, "sites": [["Rb", "8f", 0.25, 0.25, 0.25], ["Rb", "8h", 0, 0.2364, 0], ["As", "8i", 0, 0, 0.341], ["As", "16n", 0.2282, 0, 0.4209]], "relaxed_in": "r²SCAN+rVV10", "starting_structure": "a calculated one from the Materials Project"}, "ground_state": {"method": "r²SCAN+rVV10", "program": "our DFT code", "energy_above_hull_meV_per_atom": 0, "magnetic_order": "none"}, "notes_on_the_results": {"notes": ["The remaining notes are on the crystal's structure and ground state.", "At its size, the gap in r²SCAN+rVV10 is typically 20 to 40% too narrow, by our tests, and can be under half the real one."]}, "run_times": {"this_property": ["Our DFT code, r²SCAN+rVV10 single point with Bader charges (10 atoms, 128 k-points): 32 s on 4 vCPUs (AMD EPYC)."]}}